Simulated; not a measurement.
{"step": "Hf(CH3O)(MeCp)2(CH3)* → Hf(MeCp)2(CH3)* + CH3O*", "abbreviations": {"MeCp": "methylcyclopentadienyl, C6H7"}, "face": "HfSi(210)", "about": "Part of a network of reactions for the thermal atomic layer deposition of HfSi on itself. The slab was cut from the crystal at rev-vdW-DF2's lattice (a = 6.878, b = 3.778, c = 5.234 Å), and is 6.0 Å thick, with its lowest 42% of atoms held and Si outermost. In rev-vdW-DF2 it had the lowest surface energy of 39 endings of 9 low-index faces that aren't polar, each in its smallest cell, at chemical potentials midway between those of the film's equilibria with its two neighbouring solids. In rev-vdW-DF2's tests of this slab with Cl, CO and an adatom, a finer k-mesh than the energies' moved an energy of adsorption by up to 0.004 eV (0.2%), a wider cell (where the site was the same) by 0.009 eV (0.5%), and more held layers by 0.07 eV (4.1%), where the percentages are of those energies' mean size.", "method": "Plane-wave PAW DFT in our DFT code. rev-vdW-DF2 made the structures and vibrations, from starts that learned potentials proposed, and r²SCAN+rVV10, optB88-vdW and RPBE are single points on those structures. optB88-vdW is close kin to rev-vdW-DF2, so their agreement shows little, and RPBE has no dispersion, so it binds large fragments too weakly. A star marks what is adsorbed. Each fragment is alone in its cell on a clean face, where a film that grows is crowded and rough. Energies are electronic, with no zero-point energy unless they say so. The slab is Hf48Si48, with its lowest 40 atoms held, in a cell of 2.14 nm² by 27.5 Å, with a dipole correction. Its k-mesh is 2×2 shifted for structures and 2×2 shifted for energies, which are extrapolated from a Gaussian smearing of 0.2 eV. Each energy had a search for lower electronic states. rev-vdW-DF2's also tested for a magnet, and the other methods have spin only where it found one. Wavenumbers are with the slab held still, so by the reduced mass the stretch of a bond to one of its atoms is too low, by up to about half where that atom is much the lighter. Reactants and products are each at their lowest found, and apart, from runs that aren't among those timed here. For a metal complex that any cycle doses, a whole silane, H2, O2, O3 and N2O, that is only among the forms in which it lands from the gas. Free molecules and solids were relaxed in rev-vdW-DF2 too, in cells and meshes of their own, and each method has one cutoff for them and the slab. Atoms count as bonded within 1.22 times the sum of their covalent radii plus 0.1 Å, and hollows of different stacking aren't told apart.", "search": "The learned potential PET-MAD began 18 scans and 40 guesses with the bonds half made, and refined the lowest, which it also tried at 24 other places. Another learned potential climbed from 32 copies of the lowest tops. DFT tried 2 of the lowest paths, and a lower one may exist. Moves between sites and conformers are taken to be faster than the step. One calculator jumped between all these structures, which is the likely cause of any warning on its trajectory's energy.", "known_errors": ["Against 15 barriers of small molecules on Ru, Rh, Ir and NiAl, derived from measurements (three are those of functionals that match molecular beams, one of them RPBE), the mean absolute error was 0.41 eV (46% of the mean size) in rev-vdW-DF2, 0.50 (55%) in r²SCAN+rVV10, 0.35 (39%) in optB88-vdW and 0.16 (18%) in RPBE. On average rev-vdW-DF2 put the 7 from the gas 0.56 eV (77%) too low, the 5 splittings on the surface 0.29 eV (31%) too low and the 3 recombinations 0.28 eV (22%) too high. In rev-vdW-DF2, 29 differences between them of over 0.2 eV (0.87 on average) were 58% off, and 86% had the right sign. So rev-vdW-DF2 missed our pass mark (0.2 eV and 25%, with differences under 50% off and 85% right in sign). RPBE met it. Trends between faces are barely tested. No measured case had a halogen, a precursor or a large ligand, or was on Mo or a silicide.", "In all 26 whole reactions that were checked against tabulated enthalpies (of metal halides, carbonyls and RuO₄), all four methods put the way from the gaseous precursor to the film too far uphill, by a mean 1.6 to 1.9 eV a molecule (47% to 57% of the mean size). Their spread doesn't show this error, and how it's shared among the steps is unknown.", "A random 162 steps were searched again on PET-MAD alone, about three times as hard and from another seed. In rev-vdW-DF2 its top was over 0.1 eV lower (about 14% of a typical barrier) in 24, and that much higher in 11. Only 10 of the lower ones were converged saddles that lead to the products, and those were at most 0.5 eV lower.", "As a test of the program alone, VASP made r²SCAN+rVV10 single points on the same structures for 1099 steps of smaller fragments without spin. Its barriers differed from our DFT code's by a mean 0.004 eV (0.6% of their mean size), and by at most 0.03."], "outcome": "The top is a saddle that was converged on DFT's forces, with a negative curvature along its mode. DFT relaxations from its two sides gave the structures before and after it. Those could stop at 0.05 eV/Å, so either may be a shelf and no true minimum. It's the highest point of a path of several stages, not all of which DFT followed.", "top_above_the_reactants_eV": {"rev-vdW-DF2": 0.37, "r²SCAN+rVV10": 0.38, "optB88-vdW": 0.38, "RPBE": 0.44, "range": "0.07 eV, 18% of their mean size (0.01 eV without RPBE)"}, "top_above_the_free_molecule_eV": {"rev-vdW-DF2": -1.54, "r²SCAN+rVV10": -1.7, "optB88-vdW": -1.67, "RPBE": 0.74, "range": "2.44 eV, 173% of their mean size (0.16 eV without RPBE)", "signs": "differ, but only by RPBE's"}, "reaction_energy_eV": {"rev-vdW-DF2": -0.1, "r²SCAN+rVV10": 0.01, "optB88-vdW": 0.05, "RPBE": 0.04, "range": "0.15 eV, of values near zero (0.15 eV without RPBE)", "signs": "differ"}, "rates": {"about": "By transition-state theory, at kT/h over the highest in free energy of the top and the two sides, with no tunnelling, diffusion or count of equivalent paths. Where two fragments meet, a constant is per site, and is to be multiplied by both coverages. The adsorbate's atoms vibrate harmonically on a rigid slab, with imaginary modes and those under 50 cm⁻¹ raised to that, which understates the entropy of what is loosely bound.", "°C": [200, 300, 400], "forward": {"rev-vdW-DF2_zero_point_change_to_the_top_eV": -0.02, "rev-vdW-DF2_prefactor_over_the_top_at_300_°C_per_s": "2.6e+12", "log10_rate_constant_per_s": {"rev-vdW-DF2": [8.8, 9.4, 9.9], "r²SCAN+rVV10": [8.6, 9.3, 9.7], "optB88-vdW": [8.6, 9.3, 9.8], "RPBE": [7.9, 8.7, 9.3], "range": [0.9, 0.7, 0.6], "range_without_RPBE": [0.2, 0.1, 0.2]}}, "backward": {"rev-vdW-DF2_zero_point_change_to_the_top_eV": 0.13, "rev-vdW-DF2_prefactor_over_the_top_at_300_°C_per_s": "2.6e+10", "log10_rate_constant_per_s": {"rev-vdW-DF2": [4.2, 5.2, 5.9], "r²SCAN+rVV10": [5.1, 5.9, 6.5], "optB88-vdW": [5.6, 6.4, 6.9], "RPBE": [4.9, 5.7, 6.3], "range": [1.4, 1.2, 1.0], "range_without_RPBE": [1.4, 1.2, 1.0]}}, "from_the_gas": {"about": "Of an ideal gas that is trapped at every collision, and then either leaves or takes this step, on 15 sites a nm².", "collisions_per_site_and_s_at_10_Pa": [4100.0, 3700.0, 3500.0], "log10_chance_per_collision": {"rev-vdW-DF2": [0.0, 0.0, 0.0], "r²SCAN+rVV10": [0.0, 0.0, 0.0], "optB88-vdW": [0.0, 0.0, 0.0], "RPBE": [-17.4, -15.9, -14.8], "range": [17.4, 15.9, 14.8], "range_without_RPBE": [0.0, 0.0, 0.0]}}}, "in_rev-vdW-DF2": {"apart": {"Hf(CH3O)(MeCp)2(CH3)*": "Hf to 1 Hf and 1 Si; C to 1 Hf; H to 1 Hf (×2); O to 1 Hf", "Hf(MeCp)2(CH3)*": "Hf to 3 Hf and 2 Si; C to 1 Hf (×3); H to 1 Hf (×2)", "CH3O*": "O to 1 Hf"}, "along_the_path": {"before": {"eV_against_the_top_on_the_structures_mesh": -0.21, "parting_Hf1–O36_Å": 2.29, "bonded": "Hf to 1 Hf and 1 Si; C to 1 Hf; H to 1 Hf (×2); O to 1 Hf"}, "top": {"eV_against_the_top_on_the_structures_mesh": 0.0, "parting_Hf1–O36_Å": 3.04, "bonded": "Hf to 1 Si; C to 1 Hf; H to 1 Hf (×2); O to 1 Hf"}, "after": {"eV_against_the_top_on_the_structures_mesh": -0.06, "parting_Hf1–O36_Å": 3.75, "bonded": "Hf to 1 Hf and 1 Si; C to 1 Hf; H to 1 Hf (×2); O to 1 Hf"}}, "at_the_top": {"bonds_to_the_slab_Å": {"Hf1–Si(s)": [2.85], "C2–Hf(s)": [2.57], "H4–Hf(s)": [2.17], "H5–Hf(s)": [2.27], "O36–Hf(s)": [2.0]}, "own_bonds_Å": {"Hf1–C2": 2.31, "Hf1–C10": 2.61, "C6–C10": 1.49, "Hf1–C11": 2.54, "C10–C11": 1.43, "Hf1–C13": 2.52, "C11–C13": 1.42, "Hf1–C15": 2.49, "C13–C15": 1.41, "Hf1–C17": 2.55, "C10–C17": 1.41, "C15–C17": 1.43, "Hf1–C23": 2.6, "C19–C23": 1.49, "Hf1–C24": 2.49, "C23–C24": 1.42, "Hf1–C26": 2.48, "C24–C26": 1.43, "Hf1–C28": 2.52, "C26–C28": 1.41, "Hf1–C30": 2.55, "C23–C30": 1.42, "C28–C30": 1.42, "C32–O36": 1.42}, "bader_charge_e": -0.29, "bader_charges_e": {"Hf1": 1.96, "C2": -0.47, "C6": 0.04, "C10": -0.1, "C11": -0.22, "C13": -0.12, "C15": -0.16, "C17": -0.15, "C19": 0.02, "C23": -0.1, "C24": -0.18, "C26": -0.16, "C28": -0.12, "C30": -0.16, "C32": 0.51, "O36": -1.17}, "work_function_eV": {"clean": 4.4, "with_it": 3.59}, "d_band_centre_of_the_bonded_atoms_when_clean_eV": 1.36, "largest_move_of_a_slab_atom_Å": 0.33, "wavenumbers_cm-1": "50i 41 54 59 64 71 79 85 130 144 149 175 202 210 217 232 239 255 258 262 270 287 290 307 326 329 333 353 411 432 522 539 589 592 599 601 634 636 746 788 795 810 814 830 841 845 852 905 914 930 932 961 968 1005 1007 1013 1023 1029 1035 1040 1064 1069 1094 1128 1137 1212 1219 1233 1234 1335 1347 1353 1364 1390 1391 1395 1397 1413 1421 1426 1433 1437 1438 1445 1456 1486 1487 1509 2661 2758 2847 2888 2933 2947 2956 2957 2981 2993 3005 3030 3037 3096 3120 3130 3133 3145 3148 3161", "structure_Å": "Hf1 0.00 0.00 2.79; C2 1.98 1.07 2.24; H3 2.63 1.27 3.10; H4 2.66 0.44 1.61; H5 1.84 2.09 1.80; C6 -1.29 -3.49 3.49; H7 -1.73 -3.58 2.49; H8 -2.08 -3.26 4.21; H9 -0.88 -4.48 3.76; C10 -0.17 -2.50 3.53; C11 0.86 -2.37 2.55; H12 0.90 -2.93 1.61; C13 1.92 -1.61 3.09; H14 2.86 -1.40 2.60; C15 1.52 -1.17 4.38; H16 2.10 -0.55 5.05; C17 0.23 -1.73 4.65; H18 -0.33 -1.63 5.57; C19 -3.33 1.61 2.70; H20 -3.33 1.16 1.69; H21 -4.07 1.06 3.29; H22 -3.67 2.65 2.60; C23 -1.99 1.58 3.34; C24 -1.61 0.84 4.49; H25 -2.26 0.14 5.03; C26 -0.31 1.26 4.90; H27 0.22 0.93 5.78; C28 0.14 2.22 3.96; H29 1.08 2.75 4.00; C30 -0.88 2.39 2.98; H31 -0.83 3.06 2.12; C32 -3.69 -1.60 2.74; H33 -4.59 -1.03 2.47; H34 -3.43 -1.37 3.79; H35 -3.94 -2.67 2.67; O36 -2.61 -1.28 1.88; Si(s) -0.47 0.39 0.01; Hf(s) 2.14 1.29 -0.31; Hf(s) -2.41 -1.45 -0.10"}}, "notes": ["Whatever has over nine atoms other than H is in a wider cell than the rest. Each energy is taken against its own cell's clean slab.", "In RPBE the reactant lies above the free molecule at this structure, so that method's rates here mean little."], "run_times": ["a search for a fragment's poses with the learned potential PET-MAD (132 atoms): 1,564 s on 16 vCPUs (AMD EPYC).", "a search for a step's saddles with the learned potential PET-MAD (132 atoms): 1,994 s on 16 vCPUs (AMD EPYC).", "rev-vdW-DF2 search for a saddle and its ends in our DFT code, with the learned potential PET-MAD choosing the steps, 2 runs (132 atoms): 691 to 2,838 s each on 16 vCPUs (AMD EPYC, Intel Xeon).", "rev-vdW-DF2 relaxation of a slab in our DFT code (96 atoms): 89 s on 16 vCPUs (AMD EPYC).", "rev-vdW-DF2 single point on a slab in our DFT code, with a search for lower electronic states, 3 runs (96 to 132 atoms): 72 to 690 s each on 16 vCPUs (AMD EPYC, Intel Xeon).", "r²SCAN+rVV10 single point on a slab in our DFT code, with a search for lower electronic states, 2 runs (96 to 132 atoms): 357 to 491 s each on 16 vCPUs (AMD EPYC, Intel Xeon).", "optB88-vdW single point on a slab in our DFT code, with a search for lower electronic states, 2 runs (96 to 132 atoms): 98 to 209 s each on 16 vCPUs (AMD EPYC, Intel Xeon).", "RPBE single point on a slab in our DFT code, with a search for lower electronic states, 2 runs (96 to 132 atoms): 109 to 137 s each on 16 vCPUs (AMD EPYC, Intel Xeon).", "searches for saddles and their ends with a learned potential, and not DFT (132 atoms): 34 s on one shared H100.", "rev-vdW-DF2 force constants of an adsorbate by finite differences in our DFT code, 6 runs (132 atoms): 1,829 to 5,937 s each on 16 vCPUs (AMD EPYC, Intel Xeon)."]}